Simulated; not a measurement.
{"material": "amorphous Sb₅₉Te₄₁", "family": "selector and phase-change alloys", "design": {"base": "Te", "second": "Sb", "second_percent": 59, "third": null, "third_percent": 0, "fourth": null, "fourth_percent": 0}, "nominal_atomic_percent": {"Sb": 59.0, "Te": 41.0}, "method": "One cell of this glass, which learned potentials quenched from the melt and DFT then relaxed. One cell's values scatter about the glass's. The melts were cooled under a load, which was chosen to bring six trial glasses near their measured densities. So fast a quench leaves more disorder than a real glass has, and the composition may really crystallise or unmix. The cells were relaxed in r²SCAN+rVV10 at one k-point, without spin, first by VASP and then more tightly by our DFT code, which moved this cell's atoms by up to 0.06 Å. The density, the neighbours, the spectrum and HSE06's levels are our DFT code's, of the cells as it left them. The moduli, the formation energy and any dielectric constant are VASP's, of the cells as VASP had left them. A cell counts as relaxed if no force is over 0.15 eV/Å. A learned potential proposes how the ions follow a strain or a field, and directions in which it slides are pinned. That can leave one cell's modulus a fifth too high. The moduli are Voigt's averages, an upper bound. Neighbours are counted within 0.4 Å of the sum of their covalent radii but not across four-membered rings, and their means are over the atoms. The mean bond length averages each kind of bond's median. The formation energy is from the elements' crystals and molecules, whose runs had their own cutoff and k-meshes, with no correction. The electrons' responses are plain r²SCAN's. The spectrum is our DFT code's, of independent electrons on a 2×2×2 mesh, with the empty bands raised by HSE06's shift. Tauc's line is fitted where α is 100,000 to 400,000 per cm. The index is at 1550 nm, from that spectrum alone. The index leaves out the defects' absorption, below the Tauc gap or under 0.25 eV in r²SCAN. A nearly gapless cell's index can be a fifth from the others'. In plain r²SCAN this cell's gap is 0.30 eV at Γ, but 0.12 eV on the spectrum's mesh, so a gap at Γ overstates its band gap.", "check_against_measurements": {"summary": "Against measurements on chalcogenide films and glasses, this method's mean error, and its root-mean-square error in a change, were: density 3% low and 4% (32 cases, and 1 with no value); Young's modulus 14% low and 20% (32 cases); index 7% high and 11% (18 cases); dielectric constant κ 4% high and 24% (8 cases, and 2 with no value); Tauc gap 22% low and 29% (27 cases). Over amorphous materials of all sorts, they were 1% high and 2% for 50 bond lengths, and 1% high and 13% for 53 coordination numbers. Between like materials the Tauc gap did no better than predicting no change. There were too few cases to judge dielectric constant κ. No formation energy or thermal conductivity was compared. The check didn't have our DFT code's relaxation, spectra and levels, so the errors with those are untested.", "properties": {"density": {"bar": "met", "least_change_taken_as_resolved": "10%"}, "Young's modulus": {"bar": "missed, with an error in a change of 20%, against a bar of 13% and 44% for predicting no change", "least_change_taken_as_resolved": "22%"}, "refractive index": {"bar": "missed, with an error in a change of 11%, against a bar of 3.5% and 22% for predicting no change", "least_change_taken_as_resolved": "13%"}, "mean bond length": {"bar": "missed, with an error in a change of 2.7% among films, against a bar of 2% and 22% for predicting no change", "least_change_taken_as_resolved": "4%"}, "mean coordination number": {"bar": "missed, with an error in a change of 13% (15% among films), against a bar of 10% and 69% for predicting no change", "least_change_taken_as_resolved": "17%"}}, "failed": {"Tauc gap, between like materials": "an error in a change of 29%, against a bar of 9% and 24% for predicting no change"}}, "atoms_in_the_cell": {"Sb": 60, "Te": 42}, "density_g_per_cm3": 6.004, "youngs_modulus_gpa": null, "mean_coordination": 2.765, "mean_bond_length_angstrom": 2.89, "formation_energy_ev_per_atom": 0.043, "refractive_index": 5.543, "tauc_gap_ev": 0.438, "bulk_modulus_gpa": null, "shear_modulus_gpa": null, "hse06_gap_between_levels_at_gamma_ev": 0.412, "failures": ["It gave no response to a field. As VASP had left it, its Born charges missed their sum rule by over 0.1 e an atom, as a stalled run's can, and it is left out."], "structure_from_the_learned_potential": {"cubic_cell_side_angstrom": 14.988, "positions_angstrom": {"Sb": [[4.214, 9.316, 11.46], [13.485, 12.829, 8.857], [10.594, 12.584, 6.97], [13.462, 8.828, 3.339], [3.542, 9.19, 2.494], [10.028, 3.454, 5.782], [14.916, 1.04, 13.261], [4.613, 3.989, 6.078], [11.971, 4.469, 7.668], [11.898, 7.665, 10.437], [5.48, 1.212, 5.714], [8.603, 9.326, 11.91], [7.834, 12.189, 14.206], [12.36, 5.976, 0.258], [7.937, 5.069, 1.381], [8.844, 1.056, 6.908], [10.921, 2.539, 2.014], [8.556, 14.749, 2.341], [4.587, 11.648, 8.787], [0.784, 6.329, 8.448], [4.524, 13.016, 1.884], [14.792, 0.663, 1.633], [2.154, 3.014, 7.349], [3.646, 2.91, 12.013], [13.041, 4.397, 2.625], [12.285, 13.765, 11.352], [1.991, 5.236, 12.443], [14.073, 10.875, 1.397], [5.326, 7.671, 13.556], [7.734, 12.971, 7.393], [14.529, 2.305, 9.662], [3.414, 5.971, 14.844], [6.992, 10.273, 7.931], [12.584, 1.607, 11.691], [8.476, 13.26, 10.239], [12.231, 6.799, 5.917], [2.562, 10.84, 13.316], [10.79, 8.0, 1.684], [6.467, 14.605, 0.309], [1.729, 0.9, 10.98], [1.474, 2.525, 4.587], [8.022, 7.225, 5.011], [2.16, 6.951, 4.66], [11.055, 10.67, 4.805], [7.877, 1.489, 13.226], [6.914, 2.668, 9.285], [3.712, 4.57, 3.36], [0.094, 10.807, 11.774], [1.703, 13.964, 6.671], [5.021, 2.114, 1.764], [4.793, 4.588, 9.908], [2.294, 9.978, 8.086], [2.297, 13.741, 0.108], [12.47, 12.653, 3.134], [9.86, 6.081, 8.93], [6.687, 5.632, 11.876], [0.553, 9.715, 5.215], [0.531, 3.438, 1.433], [8.543, 10.616, 3.286], [1.862, 8.403, 0.288]], "Te": [[1.319, 12.749, 9.299], [0.143, 6.916, 1.992], [5.748, 6.485, 2.852], [10.117, 12.053, 1.342], [13.815, 0.421, 7.702], [3.687, 0.737, 8.179], [1.832, 11.417, 3.037], [10.305, 3.996, 14.629], [3.337, 0.369, 3.959], [10.317, 6.942, 12.611], [7.763, 4.871, 6.763], [1.594, 8.318, 10.539], [9.647, 14.151, 13.198], [5.323, 10.575, 0.684], [14.03, 1.106, 4.355], [14.006, 8.461, 7.651], [3.559, 13.392, 12.606], [10.222, 0.457, 9.337], [14.735, 4.011, 13.721], [7.488, 2.182, 3.614], [13.639, 5.467, 10.484], [0.098, 5.22, 5.659], [3.454, 7.352, 7.188], [3.729, 12.018, 6.061], [8.218, 7.722, 0.385], [9.033, 3.754, 10.823], [9.973, 8.362, 6.954], [14.116, 13.033, 13.426], [2.899, 1.533, 14.88], [6.208, 0.55, 11.13], [10.365, 10.901, 10.33], [7.196, 7.683, 9.975], [6.393, 11.534, 11.726], [13.919, 8.613, 13.185], [12.173, 0.442, 0.618], [7.135, 12.97, 4.058], [6.118, 9.552, 5.382], [6.001, 3.812, 14.513], [10.711, 14.762, 5.166], [11.871, 10.045, 14.544], [14.267, 12.267, 5.636], [10.219, 5.778, 3.574]]}}, "structure_relaxed_by_dft": {"cubic_cell_side_angstrom": 15.187, "positions_angstrom": {"Sb": [[4.228, 9.5, 11.654], [13.842, 12.774, 9.304], [10.776, 12.648, 6.824], [13.594, 8.785, 3.296], [3.653, 9.428, 2.551], [10.424, 3.428, 5.92], [15.16, 1.197, 13.433], [4.738, 4.003, 6.304], [12.192, 4.52, 7.923], [12.181, 7.768, 10.651], [5.535, 1.222, 5.849], [8.749, 9.574, 12.145], [8.164, 12.68, 14.254], [12.348, 6.107, 0.283], [7.928, 5.145, 1.375], [9.206, 0.984, 6.862], [10.999, 2.618, 2.051], [8.598, 15.147, 2.236], [4.753, 11.608, 8.718], [0.753, 6.47, 8.714], [4.686, 13.28, 1.867], [14.854, 0.723, 1.87], [2.193, 3.056, 7.408], [3.57, 3.116, 12.255], [13.016, 4.545, 2.72], [12.564, 13.864, 11.714], [1.903, 5.425, 12.788], [14.188, 10.839, 1.36], [5.279, 7.776, 13.753], [7.937, 13.022, 7.331], [14.662, 2.252, 9.689], [3.432, 6.079, 15.166], [7.169, 10.303, 7.713], [12.802, 1.548, 11.794], [8.593, 13.352, 10.152], [12.504, 6.728, 6.076], [2.562, 11.021, 13.516], [10.74, 8.154, 1.651], [6.44, 14.936, 0.278], [1.734, 1.123, 11.121], [1.466, 2.595, 4.645], [7.927, 7.051, 5.31], [2.319, 6.993, 4.742], [11.128, 10.748, 4.674], [7.9, 1.759, 13.127], [6.686, 2.624, 9.444], [3.823, 4.634, 3.623], [0.023, 10.937, 12.05], [1.626, 13.995, 6.846], [5.079, 2.141, 1.749], [4.824, 4.765, 10.216], [2.478, 9.996, 7.969], [2.388, 13.979, 0.136], [12.657, 12.662, 3.113], [10.14, 6.226, 9.184], [6.761, 5.856, 12.13], [0.496, 9.845, 5.145], [0.328, 3.529, 1.637], [8.743, 10.903, 3.025], [1.941, 8.497, 0.407]], "Te": [[1.484, 12.831, 9.451], [0.193, 6.965, 2.011], [5.773, 6.559, 2.922], [10.449, 12.475, 1.174], [13.967, 0.106, 7.968], [3.64, 0.738, 8.233], [1.76, 11.503, 3.092], [10.366, 4.086, 14.86], [3.516, 0.5, 3.981], [10.534, 6.928, 12.729], [8.019, 4.559, 6.864], [1.629, 8.628, 10.554], [9.788, 14.647, 13.091], [5.335, 10.81, 0.666], [14.189, 1.191, 4.613], [14.159, 8.466, 7.754], [3.469, 13.558, 12.759], [10.431, 0.215, 9.314], [14.87, 4.032, 14.027], [7.539, 2.209, 3.706], [14.024, 5.593, 10.677], [0.265, 5.283, 5.738], [3.781, 7.511, 7.142], [3.799, 12.212, 6.074], [8.184, 7.762, 0.255], [8.906, 3.468, 11.006], [10.146, 8.22, 7.122], [14.36, 13.146, 13.764], [2.729, 1.607, 0.09], [6.037, 0.586, 11.339], [10.426, 11.065, 10.399], [7.318, 7.938, 10.229], [6.557, 11.619, 12.036], [14.112, 8.735, 13.471], [12.368, 0.624, 0.614], [7.385, 13.213, 3.919], [6.52, 9.914, 5.024], [6.052, 3.845, 14.681], [10.936, 14.85, 5.036], [11.929, 10.202, 14.744], [14.392, 12.253, 5.845], [10.048, 6.032, 3.675]]}}, "structure_as_vasp_had_left_it": {"cubic_cell_side_angstrom": 15.187, "positions_angstrom": {"Sb": [[4.253, 9.508, 11.63], [13.86, 12.737, 9.331], [10.785, 12.663, 6.838], [13.58, 8.764, 3.301], [3.646, 9.413, 2.55], [10.412, 3.431, 5.918], [15.144, 1.202, 13.434], [4.739, 4.021, 6.298], [12.191, 4.514, 7.932], [12.194, 7.779, 10.644], [5.526, 1.226, 5.844], [8.769, 9.568, 12.154], [8.18, 12.666, 14.272], [12.361, 6.114, 0.282], [7.929, 5.158, 1.365], [9.184, 0.984, 6.851], [10.985, 2.621, 2.047], [8.599, 15.154, 2.235], [4.769, 11.615, 8.725], [0.775, 6.48, 8.704], [4.69, 13.279, 1.885], [14.842, 0.708, 1.908], [2.186, 3.08, 7.417], [3.581, 3.088, 12.265], [13.008, 4.549, 2.727], [12.567, 13.843, 11.733], [1.918, 5.412, 12.778], [14.217, 10.836, 1.38], [5.295, 7.779, 13.751], [7.934, 13.022, 7.334], [14.657, 2.247, 9.675], [3.444, 6.074, 15.167], [7.182, 10.29, 7.717], [12.784, 1.538, 11.779], [8.591, 13.355, 10.165], [12.488, 6.719, 6.068], [2.596, 11.016, 13.524], [10.751, 8.178, 1.641], [6.438, 14.929, 0.269], [1.726, 1.108, 11.119], [1.438, 2.618, 4.65], [7.897, 7.059, 5.308], [2.314, 7.011, 4.728], [11.153, 10.755, 4.681], [7.901, 1.753, 13.125], [6.69, 2.615, 9.429], [3.81, 4.628, 3.605], [0.039, 10.941, 12.063], [1.619, 14.01, 6.84], [5.063, 2.142, 1.747], [4.82, 4.754, 10.216], [2.476, 10.021, 7.96], [2.372, 13.961, 0.149], [12.696, 12.677, 3.136], [10.129, 6.236, 9.184], [6.773, 5.842, 12.128], [0.489, 9.814, 5.177], [0.328, 3.518, 1.647], [8.767, 10.906, 3.021], [1.933, 8.498, 0.388]], "Te": [[1.507, 12.829, 9.449], [0.194, 6.952, 2.005], [5.762, 6.567, 2.907], [10.47, 12.492, 1.183], [13.973, 0.073, 7.971], [3.628, 0.75, 8.234], [1.755, 11.491, 3.114], [10.364, 4.094, 14.851], [3.495, 0.507, 3.974], [10.538, 6.934, 12.723], [8.013, 4.563, 6.892], [1.629, 8.638, 10.555], [9.799, 14.64, 13.091], [5.351, 10.808, 0.677], [14.146, 1.218, 4.646], [14.149, 8.467, 7.748], [3.477, 13.572, 12.771], [10.435, 0.215, 9.299], [14.866, 4.044, 14.025], [7.523, 2.219, 3.701], [14.03, 5.589, 10.667], [0.255, 5.297, 5.737], [3.775, 7.515, 7.138], [3.8, 12.211, 6.069], [8.176, 7.781, 0.235], [8.914, 3.463, 10.992], [10.132, 8.229, 7.108], [14.377, 13.152, 13.791], [2.7, 1.599, 0.089], [6.048, 0.564, 11.327], [10.439, 11.063, 10.395], [7.322, 7.937, 10.225], [6.563, 11.621, 12.029], [14.114, 8.734, 13.476], [12.371, 0.632, 0.604], [7.382, 13.214, 3.922], [6.532, 9.905, 5.016], [6.045, 3.841, 14.667], [10.921, 14.852, 5.016], [11.934, 10.223, 14.753], [14.389, 12.247, 5.861], [10.025, 6.044, 3.665]]}}, "notes_on_the_results": {"why_null": "Values of youngs_modulus_gpa, bulk_modulus_gpa and shear_modulus_gpa that aren't known to be sound are left out."}, "run_times": ["melt and quench on a learned NEP in LAMMPS, and an anneal on PET-MAD-S 1.6, 6 runs (98 to 102 atoms): 1,273 to 1,365 s each on 4 vCPUs (AMD EPYC).", "r²SCAN+rVV10 relaxation in our DFT code, 4 runs (98 to 102 atoms): 73 to 157 s each on 8 vCPUs (Intel Xeon).", "r²SCAN optical spectrum and HSE06 levels in our DFT code, 4 runs (98 to 102 atoms): 117 to 228 s each on 16 vCPUs (AMD EPYC, Intel Xeon)."]}